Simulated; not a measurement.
{"formula": "Co2ZrAl", "space_group": "Fm-3m", "property": "surface energy and work function", "of": {"face": "(1 1 0)", "termination": "Co2ZrAl, with Co2ZrAl at 2.17 Å beneath it as cut"}, "method": {"name": "r²SCAN on a slab", "program": "dft", "known_error": "In our r²SCAN tests on four faces of Fe and Ni, work functions were 0.25 to 1.0 eV too low, and Fe's mean surface energy matched measurement; other magnets' are untested."}, "notes": ["The slab was started in the crystal's magnetic order, and no other was tried at the face.", "The surface stress is rough: in our test on one face of a metal, it went from 0.8 to 1.9 N/m with the mesh and the thickness.", "The moments are sizes, for each element's outermost atoms, however deep those lie. Each is within a sphere whose radius is about 0.4 of its atom's shortest bond, so a change in that bond at the face changes the value by that alone.", "The cut breaks 15.5 Co–Al (2.63 Å), 15.5 Co–Co (3.07 Å), 15.5 Co–Zr (2.63 Å) and 15.5 Zr–Al (3.07 Å) bonds per nm², for the two new faces together.", "The slab is bare and stoichiometric. A learned potential (PET-OMat) chose its cut and starting positions, from which r²SCAN relaxed it. A reconstruction may have been missed, and no other thickness was tried.", "The remaining notes are on the crystal's structure and ground state.", "r²SCAN can give a metal moments that are too large, or that the real one lacks, and can choose the wrong order."], "caution": "The crystal's structure or ground state is in some doubt; see the notes after the results.", "values": {"surface_energy_J_per_m2": 2.22, "work_function_eV": 4.12, "tensile_surface_stress_averaged_over_directions_N_per_m": 2.4, "outer_atoms_move_out_from_slab_middle_A": {"Zr": 0.07, "Al": -0.05, "Co": -0.1}, "moment_within_spheres_of_topmost_atoms_μB": {"Co": 1.4}, "their_moment_within_spheres_in_the_crystal_μB": {"Co": 1.26}}, "structure": {"cell": {"a": 6.08}, "sites": [["Co", "8c", 0.25, 0.25, 0.25], ["Zr", "4a", 0, 0, 0], ["Al", "4b", 0.5, 0.5, 0.5]], "relaxed_in": "r²SCAN", "starting_structure": "a calculated one from the Materials Project", "slab": {"atoms": 24, "thickness_A": 13.0, "surface_cell": {"a": 4.34, "b": 5.96, "gamma": 90.0}}}, "ground_state": {"method": "r²SCAN", "program": "dft", "energy_above_hull_meV_per_atom": 0, "magnetic_order": "antiferromagnetic"}, "notes_on_the_results": {"notes": ["The remaining notes are on the crystal's structure and ground state.", "In its magnetic order, a distortion strains the crystal by up to 2.1%, which is averaged out in the structure that is given."]}, "run_times": {"this_property": ["The learned potential PET-OMat, first guess at the structure, which DFT may not use (8 atoms): 8 s on 4 vCPUs (Intel Xeon).", "The learned potential PET-OMat, screening and relaxations of candidate slabs, 3 runs (at most 96 atoms): from 28 s (1 face) to 1.9 min (8 faces) on 16 vCPUs (AMD EPYC), summing to 3.0 min.", "r²SCAN relaxation in a fixed cell, 6 runs (spin-polarised, cell with vacuum): from 23 s (16 atoms, 81 k-points, 5 steps) to 2.9 min (48 atoms, 27 k-points, 6 steps) on 16 vCPUs (AMD EPYC), summing to 9.0 min.", "r²SCAN single point, 11 runs (spin-polarised): from 13 s (16 atoms, 891 k-points) to 3.2 min (24 atoms, 104 k-points, cell with vacuum) on 16 vCPUs (AMD EPYC), summing to 13 min.", "Together these used 6.8 vCPU-hours.", "These runs were for 6 cuts of its faces together."]}}